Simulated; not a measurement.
{"formula": "Sc4Ru3Rh", "space_group": "I4/mmm", "property": "electric field gradients and quadrupole couplings", "method": {"name": "r²SCAN", "program": "dft", "known_error": "In our tests on 74 crystals, 83 quadrupole couplings of various elements lay typically 10% from the measured ones, and within 25% four times in five, though small ones can be far off."}, "notes": ["The gradients are for atoms at rest. Vzz is the tensor's principal value of largest size. A coupling is the size of eQVzz/h, for the isotope's tabulated quadrupole moment Q (Stone, IAEA, INDC(NDS)-0833, 2021). A site's number counts its element's sites in the structure's order."], "caution": "Some of these results are doubtful; see the notes after them.", "structure": {"cell": {"a": 4.518, "c": 12.788}, "sites": [["Sc", "8g", 0, 0.5, 0.1264], ["Ru", "2a", 0, 0, 0], ["Ru", "4e", 0, 0, 0.2498], ["Rh", "2b", 0, 0, 0.5]], "relaxed_in": "r²SCAN", "starting_structure": "a calculated one from the Alexandria database"}, "values": {"sites": {"Sc": {"Vzz_1e21_V_per_m2": 0.15, "asymmetry": 0.89, "Vzz_axis": "at right angles to c", "isotope": "45Sc", "quadrupole_coupling_size_MHz": 0.78, "highest_NQR_line_MHz": 0.153}, "Ru1": {"Vzz_1e21_V_per_m2": -2.05, "asymmetry": 0.0, "isotope": "101Ru", "quadrupole_coupling_size_MHz": 22.8, "highest_NQR_line_MHz": 6.85}, "Ru2": {"Vzz_1e21_V_per_m2": 1.17, "asymmetry": 0.0, "isotope": "101Ru", "quadrupole_coupling_size_MHz": 13.1, "highest_NQR_line_MHz": 3.92}, "Rh": {"Vzz_1e21_V_per_m2": null}}}, "ground_state": {"method": "r²SCAN", "program": "dft", "energy_above_hull_meV_per_atom": 0, "magnetic_order": "none"}, "notes_on_the_results": {"notes": ["In 10²¹ V/m², Vzz comes out as +0.44 (asymmetry 0.00) at Rh. That isn't given as a value, since it changes much with the k-points.", "At Sc, a coarser mesh of k-points changes the gradient by 8%.", "At Ru1 and Ru2, a coarser mesh of k-points may change the gradient by up to a quarter, or by 0.04 × 10²¹ V/m² where it is small.", "Where the asymmetry is near 1, Vzz's sign and axis say little."]}, "run_times": {"this_property": ["r²SCAN single point with electric field gradients (8 atoms, 3,087 k-points): 11 s on 16 vCPUs (AMD EPYC).", "r²SCAN single point with electric field gradients (8 atoms, 1,600 k-points): 21 s on 4 vCPUs (AMD EPYC).", "Together these used 4.3 vCPU-minutes."]}}